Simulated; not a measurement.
{"formula": "Sr3BN3", "space_group": "P4/mmm", "property": "point defect", "of": {"defect": "Sr vacancy", "site": ["Sr", "2h", 0.5, 0.5, 0.2858]}, "method": {"name": "r²SCAN supercell at one k-point, searched from several starting structures in PBEsol, corrected for its size, and set against HSE06's band edges", "program": "VASP 6.6.1, with our DFT code for the band edges and the permittivity, and pydefect 0.10.1 for the correction"}, "notes": ["At a charge of 0 or above, the vacancy's holes can bond the anions around it in many ways. So further starting structures brought those anions together, or moved one towards the empty site. The most promising new structures, if any, were also relaxed in r²SCAN, and count where it finds them clearly lower. A still lower one isn't ruled out.", "N₂ is taken as no richer than at 1000 K and 1 bar, and all else is at 0 K."], "caution": "Some of these results are doubtful; see the notes after them.", "structure": {"cell": {"a": 3.825, "c": 8.395}, "sites": [["Sr", "1a", 0, 0, 0], ["Sr", "2h", 0.5, 0.5, 0.2858], ["B", "1b", 0, 0, 0.5], ["N", "1c", 0.5, 0.5, 0], ["N", "2g", 0, 0, 0.3392]], "relaxed_in": "r²SCAN", "starting_structure": "a calculated one from the Open Quantum Materials Database"}, "values": {"host_band_gap_eV": 1.33, "stable_charges": [0, -1, -2], "transition_levels": [{"charges": "0/-1", "above_valence_band_eV": 0.03, "below_conduction_band_eV": 1.3, "kind": "shallow acceptor"}, {"charges": "-1/-2", "above_valence_band_eV": 0.12, "below_conduction_band_eV": 1.21, "kind": "shallow acceptor"}], "formation_energy_with_fermi_level_at_valence_band_top_eV": {"0": 3.2, "-1": 3.23, "-2": 3.35}, "formation_energy_with_fermi_level_in_mid_gap_eV": 2.03, "growth_for_these_energies": {"favours_the_defect": "most", "chemical_potentials_from_elements_at_0_K_eV": {"Sr": -0.63}, "in_equilibrium_with": ["N₂ gas at 1000 K and 1 bar", "solid Sr₃B₂N₄ from OQMD"]}, "opposite_growth": {"chemical_potentials_from_elements_at_0_K_eV": {"Sr": -0.16}, "in_equilibrium_with": ["solid Sr₂N from the Materials Project", "solid Sr₃B₂N₄ from OQMD"], "adds_to_formation_energy_eV": 0.47}}, "ground_state": {"method": "r²SCAN", "program": "our DFT code", "energy_above_hull_meV_per_atom": 0, "magnetic_order": "none"}, "notes_on_the_results": {"notes": ["Charges from +2 to −2 were calculated, in a supercell of 56 atoms whose images lie 10.8 Å apart. There, at one mean-value k-point, away from Γ, VASP relaxed 20 defect structures with PBEsol, and then, with r²SCAN, the best at each charge that the defect held. A relaxation stops, often at its first step in the second functional, once it is predicted to gain under 4 meV more in the first or 8 meV in the second, and that gain is counted. One that runs out of steps may have up to 50 meV left. The size correction (after Kumagai and Oba) uses a static permittivity of 17 to 21 by axis. Of two sites it is on the one that is lowest at a charge of −2, by 1.45 eV in PBEsol. Its other charges were started only there, and on another site its levels may differ.", "Aligned by the mean electrostatic potential, HSE06's valence-band top lies 0.42 eV below r²SCAN's, and its conduction-band bottom 0.02 eV above r²SCAN's, whose gap is 0.89 eV with the supercell's settings. Unless it is said below, a deep level stays put while those edges move, so its depth changes by that edge's shift.", "The level (0/−1) is shallow: no deeper state of its hole was found by a search that began in PBEsol, and a hydrogen-like model with a calculated band mass of 0.82 free-electron masses binds it by roughly 0.03 eV. The level (−1/−2) is shallow: no deeper state of its hole was found by a search that began in PBEsol, and a hydrogen-like model with a calculated band mass of 0.82 free-electron masses binds it by roughly 0.12 eV.", "At a charge of −2, its 5 nearest N (at first 2.40 to 2.74 Å away) move by 0.2 to 0.4 Å outwards.", "With the Fermi level at the valence-band top, the formation energy is 4.35 eV at a charge of +2 and 4.16 eV at +1. By these runs those charges are never stable, and in a larger cell the defect may not keep them.", "The remaining notes are on the crystal's structure and ground state.", "At its size, the gap in r²SCAN is typically 20 to 40% too narrow, by our tests, and can be under half the real one."], "on_the_method": {"known_error": "This sort of defect wasn't checked systematically, but donors' levels deeper than 0.1 eV were 0.4 eV from measured ones on average, and anion vacancies' 0.6 eV; formation energies were 0.5 eV off for Schottky and Frenkel pairs, nearly all in halides, and a like calculation of neutral oxygen vacancies was 0.8 eV off."}}, "run_times": {"this_property": ["Our DFT code, r²SCAN single point (7 atoms, 72 k-points): 6 s on 4 vCPUs (Intel Xeon).", "Our DFT code, HSE06 single point (7 atoms, 128 k-points): 18 s on 16 vCPUs (Intel Xeon).", "Our DFT code, r²SCAN single point with band energies (7 atoms, 144 k-points, bands at 4 k-points): 8 s on 4 vCPUs (Intel Xeon).", "Our DFT code, r²SCAN DFPT Γ-point phonons, permittivity and Born charges with their ground state (7 atoms, 192 k-points, 605-point k-mesh for the density and further k-points of its own for the field's response): 23 s on 16 vCPUs (AMD EPYC).", "pydefect, finite-size charge corrections, 19 runs: 1 to 4 s each on 4 vCPUs, summing to 46 s.", "Its runs, timed or not, include those on the perfect crystal, and any on an element, but not those behind its hull of competing phases."]}}